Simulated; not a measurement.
{"material": "amorphous SiO₂/largely crystalline HfO₂ with an oxide layer of 75% P and 25% Li", "family": "dipole layers between amorphous silica and largely crystalline hafnia", "design": {"dopant": "Li", "codopant": "P", "share": 75}, "added_cations_1e14_per_cm2": {"Li": 1.81, "P": 5.44}, "method": "Learned potentials made this structure. NEP89 quenched the two films, and PET-MAD relaxed them, and then, with every mass set to 25 u, melted the middle of the stack at 5000 K, held it at 3200 K for 4.5 ps, cooled it to 1400 K in 9 ps and then to 100 K, and relaxed it. r²SCAN at 500 eV (PAW, Γ point, dipole correction) then relaxed it for up to 12 steps, towards 0.12 eV/Å. Atoms tagged 0 stayed where the potentials put them, and those tagged 2 moved as one body. The undoped stacks' and crystalline oxides' values were calculated beforehand in the DFT code, with the same PAW files. A threshold shift is the vacuum step of a blank, which is the same stack with a layer of HfO₂, less this stack's. In trials with P alone, no chain of bonds joined the silica to the hafnia in 3 of 16 cells. The shift of such a cell is that of two separate faces with the oxide between them, and not of a bonded gate stack.", "check_against_measurements": "This method missed its check: for six elements, differences between mean shifts were 0.32 V off, where 0.25 was allowed and predicting no change gives 0.44. That supports a large change's direction, and not its size. The other quantities are unchecked. No measured shift was compared for Li. No measured shift was compared for P.", "limits": "There is no silicon channel, gate metal or fixed charge, and the layer was put at the interface by hand. The potentials have no explicit long-range electrostatics. PET-MAD's energies favour large dipoles more than r²SCAN's do, so it probably exaggerates differences between layers. The slab's free faces can set its gap. The melt's height is fixed by an assumed volume for each oxide, which the added thickness mostly repeats.", "note": "This is one small glass. Its step scatters from glass to glass by 0.6 to 1.2 V, depending on the layer, so only the mean of many is a prediction. A state's shares are as the DFT code divides it among the atoms, and another division would give other shares.", "zero_of_the_shifts": "The blank only adds HfO₂ to HfO₂, which should shift nothing, yet its vacuum step lies 0.26 ± 0.05 V from that of the stack with no layer, for an unknown cause. So the zero of these shifts is unsure by about that much, and those from the blank were mostly more negative than the measured ones.", "threshold_shift_of_all_cells_V": {"mean": -0.681, "standard_error": 0.123, "cells": 127, "mean_from_the_stack_with_no_layer": -0.417}, "r2SCAN": {"vacuum_step_hafnia_less_silica_eV": -1.64, "slab_gap_eV": 4.287, "highest_filled_state_shares": {"Si": 0.0, "O": 0.94, "Hf": 0.02, "P": 0.02, "Li": 0.01}, "lowest_empty_state_shares": {"Si": 0.0, "O": 0.39, "Hf": 0.61, "P": 0.0, "Li": 0.0}, "threshold_shift_V": 0.235, "largest_force_left_eV_per_angstrom": 0.086, "dopants": {"Li": {"effective_coordination_number": 2.8, "oxygen_bond_angstrom": 1.892, "share_of_its_oxygens_on_Si": 0.17, "share_of_its_oxygens_on_Hf": 0.33}, "P": {"effective_coordination_number": 3.89, "oxygen_bond_angstrom": 1.537, "share_of_its_oxygens_on_Si": 0.0, "share_of_its_oxygens_on_Hf": 0.77}}, "Si_O_Si_bridges": 48, "oxygens_on_one_Si": 0, "O_O_bonds": 0}, "structure_from_the_learned_potentials": {"cell_angstrom": [10.5, 10.5, 30.0], "elements": "Si O Si O O Si Si O Si O O O O Si O Si O O O O Si O Si O O Si Si Si O O O O Si O O Si O O O Si O O O Si O Si O O O O O O O Si Si O O O O O O O Si Si Si O Si O O Si O O O Hf O O O Hf Hf O Hf O O O O O O O O O O Hf O O O Hf O O O Hf O O O O O Hf O O O Hf O Hf O Hf Hf O Hf O O O O O Hf Hf O Hf Hf O O O Hf O Hf Hf O O Hf O O O Hf O Hf Hf P O O O P O O P O Li P O O O O Li O O P P O O O O", "tags": "000011000110111111111010000111101010110101001101010011001110000000001100122111212212122122211111112122112221221221221211122211112212211221222111111111111111111111111111", "positions_angstrom": [[4.75, 7.036, 8.835], [2.42, 5.132, 6.089], [0.911, 1.338, 6.354], [9.968, 1.146, 5.585], [8.347, 0.636, 12.089], [7.349, 5.642, 9.498], [4.015, 5.354, 6.467], [6.361, 6.863, 9.045], [9.177, 10.267, 6.018], [10.279, 8.106, 10.106], [5.691, 0.564, 12.055], [8.077, 5.046, 8.188], [1.992, 3.85, 12.669], [4.268, 0.673, 11.224], [6.384, 4.63, 10.338], [0.166, 8.217, 11.699], [3.126, 4.437, 10.418], [9.661, 7.199, 12.504], [4.548, 0.766, 9.628], [2.163, 8.815, 9.462], [1.749, 4.675, 9.588], [4.184, 5.686, 8.076], [2.943, 8.445, 10.832], [8.884, 2.545, 8.3], [4.571, 6.675, 5.679], [6.017, 2.934, 6.442], [1.333, 4.062, 6.683], [7.038, 1.375, 11.574], [1.774, 7.813, 11.815], [9.784, 6.235, 18.561], [3.493, 9.796, 11.533], [9.097, 10.41, 7.658], [0.494, 3.582, 12.038], [2.568, 8.235, 5.698], [3.547, 2.047, 11.668], [8.727, 3.839, 7.327], [0.041, 9.77, 12.168], [7.033, 1.305, 9.946], [7.56, 3.459, 6.237], [8.868, 5.811, 12.098], [10.188, 4.301, 6.69], [6.983, 2.871, 12.158], [1.618, 2.688, 5.848], [0.97, 7.788, 9.051], [1.416, 6.234, 9.267], [9.898, 0.673, 11.666], [4.386, 8.223, 7.775], [0.113, 2.012, 12.246], [6.209, 0.022, 7.694], [9.914, 0.735, 10.059], [0.701, 8.116, 7.516], [10.209, 9.089, 5.498], [0.578, 3.953, 10.453], [3.391, 3.668, 11.827], [6.171, 10.5, 6.064], [0.667, 1.459, 7.954], [8.578, 5.986, 10.503], [2.025, 6.24, 19.258], [4.117, 7.418, 10.312], [5.818, 1.536, 5.603], [7.659, 10.104, 5.488], [1.819, 3.884, 8.204], [4.148, 8.184, 6.152], [5.887, 1.155, 8.804], [1.2, 8.951, 6.212], [4.926, 4.071, 6.05], [9.696, 1.158, 8.544], [5.078, 9.391, 5.563], [9.839, 4.588, 12.579], [6.346, 4.347, 11.945], [1.77, 10.483, 6.224], [5.759, 2.565, 8.013], [9.765, 9.131, 18.525], [4.328, 2.53, 24.088], [0.328, 9.533, 22.499], [9.297, 0.74, 20.455], [4.684, 4.446, 17.768], [0.009, 9.656, 20.36], [6.994, 7.78, 22.985], [0.986, 3.345, 18.582], [4.331, 6.028, 24.086], [3.185, 0.78, 24.509], [4.531, 9.624, 14.79], [5.627, 7.778, 24.457], [9.192, 1.944, 15.646], [0.33, 6.032, 22.499], [5.579, 9.532, 22.501], [7.068, 9.477, 19.022], [0.376, 4.279, 24.454], [8.104, 2.53, 22.696], [8.107, 6.03, 22.694], [5.362, 2.747, 20.39], [6.713, 7.731, 20.885], [1.397, 0.704, 20.53], [4.219, 4.618, 20.323], [5.692, 5.948, 20.332], [3.485, 2.373, 19.701], [9.444, 4.293, 20.576], [8.435, 4.28, 24.507], [0.102, 5.828, 20.436], [5.576, 2.531, 22.5], [3.187, 7.781, 24.508], [9.623, 9.999, 15.634], [1.671, 7.999, 20.84], [0.325, 2.529, 22.496], [9.58, 2.529, 24.084], [3.184, 4.28, 24.512], [3.078, 2.395, 17.34], [5.626, 4.279, 24.456], [9.583, 9.529, 24.087], [6.68, 4.284, 20.885], [9.58, 6.029, 24.084], [0.378, 0.781, 24.456], [10.315, 2.998, 16.908], [1.743, 4.28, 22.983], [2.857, 9.531, 22.697], [2.75, 0.744, 18.72], [5.579, 6.029, 22.5], [1.407, 2.87, 15.565], [7.797, 0.444, 17.037], [1.494, 4.246, 20.84], [8.437, 0.782, 24.511], [4.33, 9.53, 24.086], [6.993, 0.78, 22.986], [6.719, 6.388, 18.718], [8.166, 7.755, 19.054], [5.622, 9.498, 20.43], [0.987, 0.601, 17.687], [2.854, 2.531, 22.698], [2.858, 6.029, 22.697], [0.529, 9.336, 16.848], [5.627, 0.782, 24.458], [1.743, 0.779, 22.982], [2.846, 4.193, 18.879], [0.326, 7.242, 16.493], [8.105, 9.53, 22.703], [1.745, 7.78, 22.983], [3.997, 10.279, 19.894], [8.436, 7.777, 24.511], [0.378, 7.781, 24.455], [6.993, 4.28, 22.983], [9.5, 7.703, 20.63], [7.782, 1.0, 18.945], [10.471, 2.639, 20.267], [2.561, 7.66, 19.585], [3.856, 3.678, 15.388], [2.117, 8.726, 18.579], [2.125, 9.543, 15.571], [8.467, 0.557, 15.664], [9.235, 2.382, 18.513], [4.879, 5.982, 15.783], [2.859, 2.551, 15.844], [2.597, 5.178, 16.918], [5.99, 10.191, 13.92], [4.047, 4.962, 16.456], [8.352, 7.067, 16.846], [7.357, 5.43, 12.678], [6.368, 2.319, 18.805], [3.287, 1.267, 15.079], [6.5, 6.342, 16.752], [7.492, 0.382, 14.57], [3.863, 10.412, 17.138], [3.505, 10.207, 15.67], [9.703, 6.351, 16.994], [9.752, 4.905, 16.463], [4.07, 7.577, 19.915], [6.52, 0.808, 20.851], [4.781, 4.295, 12.424]]}, "structure_after_r2SCAN": {"cell_angstrom": [10.5, 10.5, 30.0], "elements": "Si O Si O O Si Si O Si O O O O Si O Si O O O O Si O Si O O Si Si Si O O O O Si O O Si O O O Si O O O Si O Si O O O O O O O Si Si O O O O O O O Si Si Si O Si O O Si O O O Hf O O O Hf Hf O Hf O O O O O O O O O O Hf O O O Hf O O O Hf O O O O O Hf O O O Hf O Hf O Hf Hf O Hf O O O O O Hf Hf O Hf Hf O O O Hf O Hf Hf O O Hf O O O Hf O Hf Hf P O O O P O O P O Li P O O O O Li O O P P O O O O", "tags": "000011000110111111111010000111101010110101001101010011001110000000001100122111212212122122211111112122112221221221221211122211112212211221222111111111111111111111111111", "positions_angstrom": [[4.75, 7.036, 8.835], [2.42, 5.132, 6.089], [0.911, 1.338, 6.354], [9.968, 1.146, 5.585], [8.304, 0.606, 12.143], [7.341, 5.638, 9.493], [4.015, 5.354, 6.467], [6.361, 6.863, 9.045], [9.177, 10.267, 6.018], [10.272, 8.11, 10.096], [5.612, 0.613, 12.052], [8.077, 5.046, 8.188], [1.958, 3.852, 12.676], [4.217, 0.689, 11.182], [6.352, 4.642, 10.326], [0.142, 8.221, 11.691], [3.104, 4.454, 10.428], [9.63, 7.208, 12.494], [4.522, 0.776, 9.596], [2.158, 8.82, 9.456], [1.734, 4.676, 9.587], [4.184, 5.686, 8.076], [2.928, 8.442, 10.827], [8.884, 2.545, 8.3], [4.571, 6.675, 5.679], [6.017, 2.934, 6.442], [1.333, 4.062, 6.683], [7.002, 1.361, 11.605], [1.752, 7.817, 11.804], [8.983, 7.031, 18.624], [3.468, 9.803, 11.515], [9.097, 10.41, 7.658], [0.461, 3.586, 12.038], [2.568, 8.235, 5.698], [3.468, 2.046, 11.628], [8.727, 3.839, 7.327], [0.013, 9.773, 12.163], [7.01, 1.268, 9.969], [7.56, 3.459, 6.237], [8.839, 5.816, 12.096], [10.188, 4.301, 6.69], [7.001, 2.886, 12.106], [1.618, 2.688, 5.848], [0.97, 7.788, 9.051], [1.409, 6.233, 9.262], [9.85, 0.673, 11.678], [4.386, 8.223, 7.775], [0.062, 2.021, 12.252], [6.209, 0.022, 7.694], [9.867, 0.749, 10.07], [0.701, 8.116, 7.516], [10.209, 9.089, 5.498], [0.561, 3.957, 10.453], [3.356, 3.665, 11.827], [6.171, 10.5, 6.064], [0.667, 1.459, 7.954], [8.567, 5.976, 10.501], [1.202, 7.041, 19.34], [4.104, 7.416, 10.308], [5.818, 1.536, 5.603], [7.659, 10.104, 5.488], [1.819, 3.884, 8.204], [4.148, 8.184, 6.152], [5.887, 1.155, 8.804], [1.2, 8.951, 6.212], [4.926, 4.071, 6.05], [9.696, 1.158, 8.544], [5.078, 9.391, 5.563], [9.811, 4.597, 12.578], [6.328, 4.342, 11.929], [1.77, 10.483, 6.224], [5.759, 2.565, 8.013], [8.972, 9.948, 18.561], [3.52, 3.354, 24.146], [-0.481, 10.357, 22.558], [8.486, 1.542, 20.469], [3.909, 5.283, 17.921], [-0.788, 10.464, 20.4], [6.186, 8.604, 23.043], [0.21, 4.113, 18.653], [3.522, 6.852, 24.145], [2.376, 1.604, 24.568], [3.866, 10.42, 14.954], [4.819, 8.602, 24.515], [8.503, 2.747, 15.675], [-0.478, 6.856, 22.557], [4.77, 10.356, 22.559], [6.259, 10.296, 19.039], [-0.433, 5.104, 24.512], [7.296, 3.354, 22.754], [7.298, 6.854, 22.752], [4.601, 3.565, 20.448], [5.912, 8.56, 20.938], [0.586, 1.534, 20.613], [3.42, 5.428, 20.439], [4.88, 6.773, 20.382], [2.71, 3.177, 19.821], [8.644, 5.086, 20.629], [7.626, 5.104, 24.565], [-0.715, 6.626, 20.501], [4.767, 3.355, 22.559], [2.378, 8.605, 24.567], [8.922, 10.798, 15.676], [0.882, 8.829, 20.904], [-0.484, 3.353, 22.555], [8.771, 3.353, 24.142], [2.375, 5.104, 24.57], [2.332, 3.183, 17.459], [4.817, 5.103, 24.515], [8.774, 10.353, 24.146], [5.889, 5.114, 20.93], [8.771, 6.853, 24.142], [-0.43, 1.605, 24.514], [9.571, 3.821, 16.953], [0.935, 5.104, 23.042], [2.048, 10.355, 22.755], [1.978, 1.553, 18.832], [4.77, 6.853, 22.558], [0.701, 3.646, 15.647], [7.034, 1.261, 16.995], [0.686, 5.064, 20.897], [7.628, 1.606, 24.57], [3.522, 10.354, 24.144], [6.185, 1.604, 23.044], [5.928, 7.212, 18.777], [7.367, 8.583, 19.089], [4.842, 10.333, 20.488], [0.228, 1.378, 17.793], [2.045, 3.355, 22.757], [2.049, 6.853, 22.755], [-0.198, 10.128, 16.908], [4.818, 1.606, 24.517], [0.934, 1.603, 23.04], [2.05, 4.996, 19.005], [-0.44, 8.044, 16.581], [7.297, 10.354, 22.761], [0.936, 8.604, 23.041], [3.168, 11.049, 20.031], [7.628, 8.601, 24.569], [-0.431, 8.605, 24.513], [6.184, 5.104, 23.041], [8.697, 8.535, 20.677], [6.997, 1.801, 18.918], [9.659, 3.422, 20.312], [1.753, 8.455, 19.65], [3.147, 4.474, 15.536], [1.31, 9.512, 18.636], [1.43, 10.343, 15.677], [7.779, 1.364, 15.656], [8.45, 3.189, 18.525], [4.092, 6.794, 15.912], [2.149, 3.337, 15.959], [1.818, 5.955, 17.028], [5.405, 10.763, 14.062], [3.276, 5.766, 16.591], [7.575, 7.866, 16.892], [7.323, 5.439, 12.667], [5.561, 3.088, 18.832], [2.606, 2.053, 15.214], [5.727, 7.102, 16.854], [6.873, 1.189, 14.5], [3.13, 11.194, 17.284], [2.812, 10.999, 15.805], [8.926, 7.159, 17.06], [8.993, 5.72, 16.51], [3.261, 8.356, 19.949], [5.732, 1.631, 20.905], [4.764, 4.256, 12.423]]}, "run_times": ["melt and quench of 2 cells with the learned potential PET-MAD, 64 runs (168 atoms): 2,181 to 4,657 s each on 4 vCPUs (AMD EPYC, Intel Xeon).", "r²SCAN relaxation, 128 runs (168 atoms): 106 to 568 s each on 16 vCPUs (AMD EPYC, Intel Xeon).", "HSE06 single point, 4 runs (168 atoms): 390 to 736 s each on 16 vCPUs (AMD EPYC, Intel Xeon)."]}